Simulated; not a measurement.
{"formula": "Ca2Pd2Au", "space_group": "C2/c", "property": "electric field gradients and quadrupole couplings", "method": {"name": "r²SCAN", "program": "our DFT code", "known_error": "These runs use's own PAW data, which differ from the ground state's."}, "notes": ["The gradients are for atoms at rest. Vzz is the tensor's principal value of largest size. A coupling is the size of eQVzz/h, for the isotope's tabulated quadrupole moment Q (Stone, IAEA, INDC(NDS)-0833, 2021).", "Spin–orbit coupling is left out, which can move the gradients at and beside Au. In our tests it moved some heavy elements' by next to nothing, and Bi's in Bi₂Se₃ by over half."], "caution": "Some of these results are doubtful; see the notes after them.", "values": {"sites": {"Ca": {"Vzz_1e21_V_per_m2": 1.36, "asymmetry": 0.33, "isotope": "43Ca", "quadrupole_coupling_size_MHz": 1.34, "highest_NQR_line_MHz": 0.284}, "Pd": {"Vzz_1e21_V_per_m2": 12.4, "asymmetry": 0.6, "isotope": "105Pd", "quadrupole_coupling_size_MHz": 199, "highest_NQR_line_MHz": 56.2}, "Au": {"Vzz_1e21_V_per_m2": -20.0, "asymmetry": 0.08, "Vzz_axis": "at 19° to its shortest bond (to Pd)", "isotope": "197Au", "quadrupole_coupling_size_MHz": 265, "highest_NQR_line_MHz": 133}}}, "structure": {"cell": {"a": 9.747, "b": 5.578, "c": 8.154, "beta": 106.29}, "sites": [["Ca", "8f", 0.151, 0.143, 0.1507], ["Pd", "8f", 0.1303, 0.3694, 0.4978], ["Au", "4e", 0, 0.6976, 0.25]], "relaxed_in": "r²SCAN", "starting_structure": "a calculated one from the Alexandria database"}, "ground_state": {"method": "r²SCAN", "program": "our DFT code", "energy_above_hull_meV_per_atom": 12, "magnetic_order": "none"}, "notes_on_the_results": {"notes": ["By Löwdin's projections in our DFT code, Au's d orbitals hold 9.70 electrons, and dxy + dx²−y² − (dxz + dyz)/2 − dz² is +0.02, with z along the axis of Vzz. These counts move charge from anions to cations, so they compare only between sites with like neighbours, and to about 0.03 electron. A positive imbalance makes Vzz more positive, but uneven p orbitals, which aren't counted, often outweigh it.", "The gradient at Pd is what is left of large parts that cancel. In our repeats of gradients over 0.3 × 10²¹ V/m² that passed our other checks, our DFT code's and VASP's sizes differed by over a quarter at 3 of 36 sites of Pd.", "The gradient at Au is less sure than the known error says. Those of linear gold(I) were 11 to 38% too small, and those of square-planar gold(III) up to 1.9 mm/s off, most of all where the measured one is near zero.", "At Ca and Pd, a coarser mesh of k-points may change the gradient by up to a quarter, or by 0.04 × 10²¹ V/m² where it is small."]}, "run_times": {"this_property": ["Our DFT code, r²SCAN single point with electric field gradients (10 atoms, 1,920 k-points): 2.6 min on 16 vCPUs (Intel Xeon).", "Our DFT code, r²SCAN single point with electric field gradients on a coarser k-mesh as a check (10 atoms, 1,008 k-points): 3.6 min on 4 vCPUs (Intel Xeon).", "Our DFT code, r²SCAN single point (10 atoms, 450 k-points): 19 s on 16 vCPUs (AMD EPYC).", "Together these used 61 vCPU-minutes."]}}